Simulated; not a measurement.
{"formula": "Y2Mg3Ga4", "space_group": "Cmce", "property": "Bader charges", "method": {"name": "r²SCAN, with Bader's analysis of the density", "program": "our DFT code", "known_error": "In our tests on over 100 crystals, our DFT code's and VASP's mean charges of an element differed by 0.01 e in the median, and by about 0.3 e at most, in perchlorates, where our DFT code's match a calculation with all the electrons."}, "notes": ["Sites are numbered by element in the order of the structure's list, and are given only where an element's atoms differ by 0.05 e or more.", "A Bader charge is not an oxidation state: in a salt it's usually smaller, and in an alloy it also counts how the atoms share the space.", "Our own script averages the atoms' charges, and gives any maximum of the density on a bond between two like atoms of a non-metal or metalloid to those atoms.", "Electrons between the atoms, as in an electride, count as an atom's unless the density has a maximum there."], "values": {"mean_charges_e": {"Y": 1.49, "Mg": 1.44, "Ga": -1.83}, "charges_of_unlike_sites_e": {"Mg1": 1.49, "Mg2": 1.42, "Ga1": -1.52, "Ga2": -2.13}, "mean_basin_volumes_Å3": {"Y": 18.3, "Mg": 7.2, "Ga": 32.4}}, "structure": {"cell": {"a": 6.006, "b": 16.431, "c": 7.614}, "sites": [["Y", "8f", 0, 0.0979, 0.4011], ["Mg", "4a", 0, 0, 0], ["Mg", "8e", 0.25, 0.2652, 0.25], ["Ga", "8e", 0.25, 0.4338, 0.25], ["Ga", "8f", 0, 0.1646, 0.0203]], "relaxed_in": "r²SCAN", "starting_structure": "a calculated one from the Alexandria database"}, "ground_state": {"method": "r²SCAN", "program": "our DFT code", "energy_above_hull_meV_per_atom": 113, "magnetic_order": "none"}, "run_times": {"this_property": ["Our DFT code, r²SCAN single point with Bader charges (18 atoms, 240 k-points): 11 s on 16 vCPUs (AMD EPYC)."]}}